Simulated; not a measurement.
{"formula": "Mg2SnS", "space_group": "R-3m", "property": "electric field gradients and quadrupole couplings", "method": {"name": "r²SCAN", "program": "dft", "known_error": "In our tests on 74 crystals, 83 quadrupole couplings of various elements lay typically 10% from the measured ones, and within 25% four times in five, though small ones can be far off."}, "notes": ["The gradients are for atoms at rest. Vzz is the tensor's principal value of largest size. A coupling is the size of eQVzz/h, for the isotope's tabulated quadrupole moment Q (Stone, IAEA, INDC(NDS)-0833, 2021).", "Spin–orbit coupling is left out, which can move the gradients at and beside Sn. In our tests it moved some heavy elements' by next to nothing, and Bi's in Bi₂Se₃ by over half."], "caution": "Some of these results are doubtful; see the notes after them.", "values": {"sites": {"Mg": {"Vzz_1e21_V_per_m2": -0.71, "asymmetry": 0.0, "Vzz_axis": "along c", "isotope": "25Mg", "quadrupole_coupling_size_MHz": 3.39, "highest_NQR_line_MHz": 1.02}, "Sn": {"Vzz_1e21_V_per_m2": -33.0, "asymmetry": 0.0}, "S": {"Vzz_1e21_V_per_m2": 1.74, "asymmetry": 0.0, "isotope": "33S", "quadrupole_coupling_size_MHz": 2.92, "highest_NQR_line_MHz": 1.46}}}, "structure": {"cell": {"a": 3.613, "c": 22.304}, "sites": [["Mg", "6c", 0, 0, 0.2343], ["Sn", "3a", 0, 0, 0], ["S", "3b", 0, 0, 0.5]], "relaxed_in": "r²SCAN", "starting_structure": "a calculated one from the Alexandria database"}, "ground_state": {"method": "r²SCAN", "program": "dft", "energy_above_hull_meV_per_atom": 80, "magnetic_order": "none"}, "notes_on_the_results": {"notes": ["At Sn and S, a coarser mesh of k-points may change the gradient by up to a quarter, or by 0.04 × 10²¹ V/m² where it is small."]}, "run_times": {"this_property": ["r²SCAN single point with electric field gradients, 2 runs (4 atoms): 7 s (6,125 k-points) and 14 s (12,500 k-points) on 16 vCPUs (AMD EPYC)."]}}